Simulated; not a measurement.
{"formula": "HfZrPd4Ga2", "space_group": "P-6m2", "property": "optical response and colour of a metal", "method": {"name": "r²SCAN", "program": "dft", "known_error": "In our tests on 21 metals, its reflectance near 633 nm missed the measured one by 4 percentage points in the median, but by 19 to 28 in copper, TiN and AuAl₂, and in an earlier test by 38 in VN."}, "notes": ["The spectrum is that of independent particles, without local fields or spin–orbit coupling. The free electrons' damping isn't calculated, but taken as 0.1 eV. The transitions between bands are smeared by 0.1 eV, and their lifetimes, which would smooth peaks and dips, are left out.", "A reflectance is a flat surface's at normal incidence, and the colour is that of its mirror reflection in daylight. They and ε are means over polarisations. The film is free-standing and has that mean ε, and the sunlight is AM1.5G. The sphere is far smaller than the wavelength, and a value for a range is a mean over photon energy. The dip is the lowest clear local minimum from 390 to 750 nm, and its place is only rough.", "The lowest plasmon is taken as the first energy at which ε₁ rises through zero with an ε₂ under 2, or under 5 if that zero is sharp. The strongest peak of energy loss can lie far higher. Over 8 eV ε₁ often grazes zero, so the plasmon can be many eV wide, and another zero could have counted. Its energy hasn't been tested against measurement."], "structure": {"cell": {"a": 4.282, "c": 8.53}, "sites": [["Hf", "1a", 0, 0, 0], ["Zr", "1d", "1/3", "2/3", 0.5], ["Pd", "2g", 0, 0, 0.3354], ["Pd", "2h", "1/3", "2/3", 0.162], ["Ga", "2i", "2/3", "1/3", 0.2503]], "relaxed_in": "r²SCAN", "starting_structure": "a calculated one from the Open Quantum Materials Database"}, "values": {"unscreened_plasma_energy_of_free_electrons_eV": 4.61, "least_unscreened_plasma_energy_over_polarisations_eV": 3.42, "polarisation_of_plasmon_and_onset": "across c", "lowest_plasmon_eV": 14.0, "interband_onset_eV": null, "reflectance_percent": {"450 nm": 50, "550 nm": 39, "633 nm": 30, "650 nm": 28}, "permittivity_at_633_nm": {"ε1": 7.2, "ε2": 6.6}, "dip_in_reflectance": {"wavelength_nm": 650, "reflectance_percent": 28}, "interband_ε2": {"0.5 eV": 25, "0.75 eV": 29, "1 eV": 23, "1.25 eV": 14, "1.5 eV": 11, "2 eV": 6.8, "3 eV": 18, "5 eV": 9.8}, "colour_CIELAB": {"L*": 69, "a*": -4, "b*": -11, "C*": 12}, "sunlight_absorbed_by_an_opaque_piece_percent": 48, "daylight_through_a_10_nm_film_percent": 35, "width_of_hyperbolic_range_eV": 0.0, "absorption_of_a_small_sphere_in_water_um2_per_um3": {"400 to 700 nm": 11, "700 to 1350 nm": 9.4}, "mean_interband_ε2_from_800_to_2500_nm": 20}, "ground_state": {"method": "r²SCAN", "program": "dft", "energy_above_hull_meV_per_atom": 29, "magnetic_order": "none"}, "notes_on_the_results": {"notes": ["The free electrons' plasma energy is 4.61 eV (5.1 across c and 3.4 along c). The plasmon is given for light polarised across c, where the crystal conducts best. That polarisation's ε₁ first rises through zero at 1.76 eV, but with an ε₂ of 6.5 that is too damped to count as a plasmon. The lowest zero that is sharp, or has little loss, is the plasmon at 14.00 eV.", "Up to 8 eV, the mean ε₂ of the transitions between bands has a local peak of 20 at 2.8 eV. For light polarised across c, the ε₂ of the transitions between bands is already over 1 at 0.3 eV, the lowest energy that is looked at, so no onset is given. A clear window, in which it stays under 1 just above the plasmon, is looked for only where the plasmon lies under 5 eV.", "At 633 nm, depending on the polarisation, it reflects 28% across c and 33% along c, a contrast of 5 points.", "Between 0.5 and 5 eV, a small sphere of it in water absorbs with its most prominent peak at 1.72 eV, where its cross-section for each volume is 19 μm² per μm³ and ε is −1.1 + 7.0i for the polarisation that absorbs most. By 5 eV that cross-section has risen further, to 51. The sphere's plasmon needs ε₁ near −3.5 and a small ε₂.", "From 0.66 eV to 1.76 eV, ε₁ is negative for one polarisation and positive for another, and that is the widest of several such stretches. But to count as hyperbolic it has to be larger in size than ε₂ in both, and no such range is 0.05 eV wide. Within that stretch it comes nearest at 1.48 eV, where ε is −6.7 + 9.3i across c and 7.3 + 15i along c."]}, "run_times": {"this_property": ["r²SCAN single point with independent-particle optics (8 atoms, 500 k-points, 140 bands, k·p interpolation between the k-points): 60 s on 4 vCPUs (AMD EPYC)."]}}